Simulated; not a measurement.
{"formula": "Cs2NiIrO6", "space_group": "P-3m1", "property": "effective masses", "method": {"name": "r²SCAN+U without spin–orbit coupling or phonons, as the bare bands' conductivity masses, averaged over each edge's carriers at 300 K", "program": "The DFT code and BoltzTraP2 26.3.1"}, "notes": ["A carrier's mass is the harmonic mean over directions.", "The distance to the next band is the least at one k-point, among the states within 0.1 eV of the edge.", "The masses are averaged over magnetic domains.", "Spin–orbit coupling on its heavy atoms can change the masses markedly.", "The moments are held in their order, which a real crystal may have lost at 300 K. Another order, even of nearly the same energy, can halve or double a heavy mass.", "Values are capped at 50 mₑ. A heavier mass is only rough, and the interpolation's noise can make it far too light.", "These masses can depend strongly on the U, and with the same U two codes differed by a quarter in one of our tests. Real carriers in such a crystal may hop as small polarons, which are left out.", "The remaining notes are on the crystal's structure and ground state.", "With spin–orbit coupling a gap in r²SCAN+U is usually too narrow, so it needn't be nearer the real one than the gap without.", "The magnetic orders were compared without spin–orbit coupling, which is strong on Ir, and can change which is lowest.", "r²SCAN+U can choose the wrong magnetic order, or give one to a crystal that really has none."], "caution": "Some of these results are doubtful; see the notes after them.", "structure": {"cell": {"a": 6.36, "c": 5.03}, "sites": [["Cs", "2d", "1/3", "2/3", 0.2257], ["Ni", "1a", 0, 0, 0], ["Ir", "1b", 0, 0, 0.5], ["O", "6i", 0.1308, 0.8692, 0.7561]], "relaxed_in": "r²SCAN+U (U = 2.4 eV on Ni)", "starting_structure": "a calculated one from the Alexandria database"}, "values": {"electron_mass_mₑ": 16, "electron_masses_by_direction_mₑ": {"in the ab plane": 11, "along c": "over 50"}, "electron_density_of_states_mass_mₑ": 17, "effective_density_of_conduction_states_at_300_K_per_cm3": 1.7e+21, "distance_to_the_next_conduction_band_of_its_spin_eV": 0.0, "hole_mass_mₑ": 6.9, "hole_masses_by_direction_mₑ": {"in the ab plane": 6.9, "along c": 6.8}, "hole_density_of_states_mass_mₑ": 8.1, "effective_density_of_valence_states_at_300_K_per_cm3": 5.7e+20, "distance_to_the_next_valence_band_of_its_spin_eV": 0.0}, "ground_state": {"method": "r²SCAN+U", "program": "dft", "energy_above_hull_meV_per_atom": 66, "magnetic_order": "antiferromagnetic"}, "notes_on_the_results": {"notes": ["Electrons: 10.8 mₑ in the ab plane and 300 along c, with a harmonic mean of 15.9. Their density-of-states mass, with all bands and valleys, is 16.6 mₑ. At the edge's own wavevector, the next band of its spin lies 0.07 eV higher. Among the states within 0.1 eV of the edge, that vertical distance falls to zero.", "The gap of these bands, 0.99 eV, is well under HSE06's, 2.16, but HSE06 can overstate the gaps of such compounds, so either may be the nearer.", "The magnetic cell is twice as large as the crystal's primitive cell. That folds the bands, so the next band can be the same one, brought from another wavevector.", "The remaining notes are on the crystal's structure and ground state.", "The crystal has moments on Ir, which has no U, and in our tests on such compounds the gap in r²SCAN+U was typically a third of HSE06's."], "on_the_method": {"known_error": "We have no test on magnets or on bands as narrow as its electrons' and holes', whose masses depend strongly on the functional and the U, and whose real carriers often hop as small polarons."}}, "run_times": {"this_property": ["r²SCAN+U single point with band energies, 4 runs (20 atoms, 135 k-points, spin-polarised): from 58 s (bands at 50 k-points) to 2.5 min (bands at 320 k-points) on 16 vCPUs (Intel Xeon), summing to 7.0 min.", "BoltzTraP2, band interpolation and Boltzmann transport (20 atoms, 14 bands, 305 irreducible k-points): 7 s on 4 vCPUs (AMD EPYC).", "Together these used 1.9 vCPU-hours."]}}